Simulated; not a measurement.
{"formula": "Tl2TeI6", "space_group": "P2_1/c", "property": "relaxed structure and ground state", "method": {"name": "r²SCAN+D3", "program": "dft", "in_general": "The crystal is relaxed with density functional theory in a plane-wave PAW code, using r²SCAN+D3, with spin. That is r²SCAN, a meta-GGA functional, with the D3(BJ) correction for dispersion forces. DFT starts from a learned potential's guess (PET-MAD or PET-OMat) where that lies near the starting structure, and from the starting structure too where the guess goes far. A few collinear magnetic orders are tried wherever a moment survives, and the relaxation keeps the starting symmetry unless such an order lowers it. All this is at 0 K, for perfectly ordered crystals, without zero-point energy, spin–orbit coupling or a Hubbard U. D3 adds an attraction between pairs of atoms, whose strength goes by their elements and their numbers of neighbours. It is used with Becke–Johnson damping and without its three-body term. D4 has one, but its pair terms differ too, since they depend on charges and have other fitted numbers. In the binding between layers, chains or molecules, that difference outweighed the triples in about half of 38 crystals that we compared. For some elements the pairs' strength can change abruptly with the number of neighbours, which put steps of up to 75 meV per atom in the energies of their measured crystals as we scaled the cells. Such steps turned up with Cr, Mn, Fe, Co, Ni, Ge, Mo, Tc, Ru, Pd, In, Sn, W, Re, Tl and Pb, though seldom with some of them.", "caveats": ["Spin–orbit coupling, which is left out, may narrow this gap. In our tests on 202 insulators with thallium, pooled over methods from PBE and r²SCAN to hybrids and G₀W₀, it took 0.15 eV off the gap in the median, and up to 1.0."]}, "notes": ["The dispersion term of r²SCAN+D3 can change abruptly with an atom's number of neighbours. As we scaled measured crystals' cells, this put steps of up to 6 meV per atom in the energies of some with Tl. We didn't check this crystal or its elements' references for such a step. One could make its cell and energy wrong."], "structure": {"cell": {"a": 7.757, "b": 8.381, "c": 13.608, "beta": 124.07}, "sites": [["Tl", "4e", 0.2864, 0.0949, 0.7527], ["Te", "2a", 0, 0, 0], ["I", "4e", 0.163, 0.0066, 0.2551], ["I", "4e", 0.2277, 0.6972, 0.0397], ["I", "4e", 0.3588, 0.1914, 0.0448]], "relaxed_in": "r²SCAN+D3", "starting_structure": "a measured one from the Crystallography Open Database", "before_relaxation": {"space_group": "P2_1/c", "cell": {"a": 7.765, "b": 8.174, "c": 13.756, "beta": 124.2}, "sites": [["Tl", "4e", 0.2902, 0.0815, 0.7551], ["Te", "2a", 0, 0, 0], ["I", "4e", 0.1817, 0.0024, 0.2526], ["I", "4e", 0.2366, 0.7084, 0.025], ["I", "4e", 0.3555, 0.1926, 0.0439]]}}, "values": {"volume_Å3_per_atom": 40.71, "density_g_per_cm3": 5.88, "formation_energy_eV_per_atom": -0.433, "band_gap_eV": 1.73, "least_direct_gap_eV": 1.85, "magnetic_order": "none"}, "measured": ["Measured at an unlisted temperature: a = 7.765 Å, b = 8.174 Å, c = 13.756 Å and β = 124.20° (Journal of Alloys and Compounds 367, 115, 2004; COD 1533514). The relaxed volume is 1.5% larger. In the measured cell, the relaxed fractional coordinates put every atom within 0.27 Å of its measured place."], "notes_on_the_results": {"notes": ["Relaxed Tl₂TeI₆: space group P2_1/c, 18 atoms in the primitive cell, 40.71 Å³ per atom, 5.88 g/cm³", "Neighbours: Tl has 8 I at 3.48 to 3.83 Å [1 more I at 4.41 Å]. Te has 6 I at 2.96 Å [TeI₆ octahedron]. I1 has 1 Te at 2.96 Å and 2 Tl at 3.48 and 3.53 Å. I2 has 1 Te at 2.96 Å and 3 Tl (1 at 3.62, 1 at 3.65 and 1 at 3.83 Å). I3 has 1 Te at 2.96 Å and 3 Tl (1 at 3.53, 1 at 3.65 and 1 at 3.78 Å).", "DFT ends in this structure both from the starting structure and from a learned potential's guess.", "Formation energy: −0.433 eV per atom, from hcp Tl (space group P6_3/mmc), trigonal Te (space group P3_121) and solid I₂ (space group Cmce).", "Magnetism: no moments survive from a start with parallel spins.", "Band gap (r²SCAN+D3): 1.73 eV, indirect, from a point near k = (0.06, 0.21, −0.28) to the zone-boundary point k = (0.5, 0, 0). The least direct gap is 1.85 eV, at the zone-boundary point k = (0.5, 0, 0). Spin–orbit coupling, which is left out, may narrow this gap. In our tests on 202 insulators with thallium, pooled over methods from PBE and r²SCAN to hybrids and G₀W₀, it took 0.15 eV off the gap in the median, and up to 1.0. Here k is in the reciprocal axes of the conventional cell."]}, "run_times": {"this_calculation": ["r²SCAN+D3 single point, 2 runs (18 atoms, spin-polarised): 53 s (12 k-points) and 54 s (18 k-points) on 4 vCPUs (AMD EPYC).", "r²SCAN+D3 relaxation, 2 runs (18 atoms): 11 s (12 k-points, 7 steps) and 19 s (60 k-points, 4 steps) on 16 vCPUs (AMD EPYC).", "r²SCAN+D3 relaxation, 2 runs (18 atoms, 8 k-points): 34 s (4 steps) and 44 s (5 steps) on 4 vCPUs (AMD EPYC).", "r²SCAN+D3 single point with band energies, 2 runs (18 atoms, 18 k-points): 34 s (bands at 51 k-points) and 40 s (bands at 57 k-points) on 16 vCPUs (Intel Xeon).", "s-dftd3, D3 dispersion energies at several volumes (18 atoms): 1 s on 4 vCPUs (AMD EPYC).", "Together these used 40 vCPU-minutes."]}}